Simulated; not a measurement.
{"formula": "TiSnO4", "space_group": "Cmmm", "property": "spin–orbit splittings at the band edges", "method": {"name": "r²SCAN with spin–orbit coupling", "program": "dft", "known_error": "In our tests on 11 semiconductors with no atom heavier than tellurium, r²SCAN's split-off energies were typically 5% under the measured ones (in Carrier and Wei, arXiv:cond-mat/0403409), while its gaps are usually too narrow, and its spin splittings have had only one test against measurement (Sakano et al., arXiv:1205.3005)."}, "notes": ["The bands, and so the gap, were made self-consistent with spin–orbit coupling, with no atom moved.", "The crystal has an inversion, which with time reversal keeps every level twofold, so no band's spins are split.", "The remaining notes are on the crystal's structure and ground state.", "The gap in r²SCAN is typically 20 to 30% too narrow, by our tests."], "values": {"r²SCAN_gap_without_the_coupling_eV": 2.21, "r²SCAN_gap_with_the_coupling_eV": 2.21, "valence_top_at": "Γ", "conduction_bottom_at": "Γ", "valence_spin_splitting_meV": 0, "valence_spin_splitting_coefficient_α_eV_Å": 0, "conduction_spin_splitting_meV": 0, "conduction_spin_splitting_coefficient_α_eV_Å": 0}, "structure": {"cell": {"a": 6.619, "b": 6.643, "c": 3.071}, "sites": [["Ti", "2a", 0, 0, 0], ["Sn", "2c", 0.5, 0, 0.5], ["O", "4g", 0.2969, 0, 0], ["O", "4j", 0, 0.1871, 0.5]], "relaxed_in": "r²SCAN", "starting_structure": "a calculated one from the Materials Project"}, "ground_state": {"method": "r²SCAN", "program": "dft", "energy_above_hull_meV_per_atom": 25, "magnetic_order": "none"}, "notes_on_the_results": {"notes": ["Without the coupling, neither edge is a threefold level that lies clear of the other bands, so no split-off energy is given."]}, "run_times": {"this_property": ["r²SCAN+SOC single point with band energies (6 atoms, 128 k-points, with a search for the band edges): 13 s on 16 vCPUs (Intel Xeon)."]}}